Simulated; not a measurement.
{"material": "amorphous Al₂O₃", "defect": "Se in place of O", "method": "These results are calculated by density functional theory, in the hybrid HSE06 unless a key names another functional. The film is modelled by 6 periodic cells, with no surface, which were chosen from 8 for a low energy and a wide gap. First the learned potential PET-MAD-S 1.6 quenched them from the melt at about 60 K/ps, with springs to keep hot anions from pairing. r²SCAN then aged each by keeping whichever of over 100 local disturbances lowered it, and r²SCAN+rVV10 relaxed it to zero stress. Plain r²SCAN then relaxed its atoms once more. Each site is a random O atom of a cell. The film only relaxes about the defect, and isn't melted or annealed with it, so an impurity that was there during growth may be bonded otherwise. Our plane-wave PAW DFT code relaxed each charge at fixed volume and spin, first in r²SCAN (500 eV) from distorted starts and from the neighbouring charges' structures, and then in HSE06 (450 eV) from the best of those, at the k-point (¼, ¼, ¼), with Γ too for the band edges. Spin–orbit coupling and zero-point motion are left out. Charged cells have Kumagai and Oba's correction, and vertical levels that of Gake et al., both in our own code, with the film's dielectric constants from perturbation theory in r²SCAN, at Γ in one to three of its cells.", "known_error": "In our tests, mostly on vacancies, H and main-group guests in oxides and nitrides, a site's thermodynamic level in HSE06 moved by 0.05 eV in VASP at the same structures (root mean square), by 0.2 in a cell four times as large, and by 0.2 with 60% more starts, which moved a mean of six sites by 0.1. Most hardly moved, and a few by 1 eV or more. Those starts moved HSE06's vertical levels by 0.4 eV, and formation energies in both HSE06 and r²SCAN by 0.2, apart from two sites in Si₃N₄. Where we compared them, HSE06's gaps of such cells lay from about 1.5 eV under measured ones (SiO₂ and AlN) to about 1 over (Nb₂O₅), so whether a level near an edge is in a real film's gap isn't settled.", "check_against_measurements": "In HSE06, eleven vertical levels in amorphous oxides were 0.9 eV from measured absorption, photoemission and detrapping energies (root mean square), which misses our bar of 0.6, though an absorption also has the attraction that these leave out. The error in a change was 1.2 eV, against 2.1 for predicting none. HSE06's thermodynamic levels in two silicate glasses failed against redox potentials in melts: under 80% of pairs were in order, and changes were worse than predicting none. A melt compensates each charge and these cells don't, and the errors follow the defect's charge, by about 1 eV for each unit.", "definitions": "A level is the Fermi level at which two relaxed charges are equal in energy, whatever barrier lies between them. A vertical level keeps the atoms of its first charge, and has no attraction between electron and hole. Each method's edges are its own highest filled and lowest empty levels of the same cell with nothing added. They can be tail states, and they and the film's own traps can lie on the miscoordinated atoms that a fast quench leaves. U is the level at which a charge gains an electron less that at which it loses one. It is given only at sites where every carrier is on or beside the defect, so its mean needn't be the difference of the mean levels. A carrier counts as spread if under about half of it lies in a sphere of 15 atoms' volume. So small a cell can't hold a shallow, hydrogen-like state. A state with no unpaired electron is spin-restricted. Each method has its own state of each charge, which is the lowest that it found, except that one with a spread carrier has to be 0.7 eV lower to count, and one with a carrier trapped elsewhere 0.5 eV. Charges that weren't tried can be lower, as the film itself can trap further carriers. A bond is any contact within 0.45 Å of the covalent radii's sum that no third atom bridges at over 80°. Formation energies have the Fermi level at the method's own valence edge, and exchange atoms with trigonal Se and O₂ molecules. They leave out what the glass itself gained, where undoing the defect shows a gain.", "charges_tried": ["+2", "+1", "0", "−1"], "sites": 6, "levels": [{"charges": "+2/+1", "above_valence_edge_in_hse06_ev": {"mean": 1.99, "standard_deviation": 0.37, "sites": 6}, "below_conduction_edge_in_hse06_ev": {"mean": 3.47, "standard_deviation": 0.4, "sites": 6}, "above_valence_edge_by_site_in_hse06_ev": [2.07, 2.25, 1.34, 2.22, 2.28, 1.78], "above_valence_edge_in_r2scan_ev": {"mean": 1.0, "standard_deviation": 0.38, "sites": 6}}, {"charges": "+1/0", "above_valence_edge_in_hse06_ev": {"mean": 1.69, "standard_deviation": 0.28, "sites": 6}, "below_conduction_edge_in_hse06_ev": {"mean": 3.78, "standard_deviation": 0.36, "sites": 6}, "above_valence_edge_by_site_in_hse06_ev": [1.62, 1.86, 1.2, 1.86, 1.97, 1.61], "above_valence_edge_in_r2scan_ev": {"mean": 0.91, "standard_deviation": 0.29, "sites": 6}}, {"charges": "0/−1", "above_valence_edge_in_hse06_ev": {"mean": 5.6, "standard_deviation": 0.27, "sites": 6}, "below_conduction_edge_in_hse06_ev": {"mean": -0.13, "standard_deviation": 0.32, "sites": 6}, "above_valence_edge_by_site_in_hse06_ev": [5.69, 5.31, 5.86, 5.26, 5.9, 5.55], "above_valence_edge_in_r2scan_ev": {"mean": 4.69, "standard_deviation": 0.25, "sites": 6}, "notes_on_hse06": ["At all 6 sites a carrier lies mainly on the film's atoms beyond the defect's first neighbours at charge −1, in a trap that the film has anyway or that the defect made.", "At 4 of the 6 sites it lies above the conduction edge, so charge −1 is at best metastable."]}, {"charges": "+2/0", "above_valence_edge_in_hse06_ev": {"mean": 1.84, "standard_deviation": 0.32, "sites": 6}, "below_conduction_edge_in_hse06_ev": {"mean": 3.62, "standard_deviation": 0.38, "sites": 6}, "above_valence_edge_by_site_in_hse06_ev": [1.84, 2.05, 1.27, 2.04, 2.13, 1.7], "above_valence_edge_in_r2scan_ev": {"mean": 0.96, "standard_deviation": 0.34, "sites": 6}}], "vertical_levels": [{"from_charge": "+2", "to_charge": "+1", "above_valence_edge_in_hse06_ev": {"mean": 4.59, "standard_deviation": 0.63, "sites": 6}, "below_conduction_edge_in_hse06_ev": {"mean": 0.87, "standard_deviation": 0.63, "sites": 6}, "above_valence_edge_by_site_in_hse06_ev": [4.99, 4.91, 3.58, 4.92, 5.13, 4.02]}, {"from_charge": "+1", "to_charge": "+2", "above_valence_edge_in_hse06_ev": {"mean": -0.39, "standard_deviation": 0.21, "sites": 6}, "below_conduction_edge_in_hse06_ev": {"mean": 5.85, "standard_deviation": 0.26, "sites": 6}, "above_valence_edge_by_site_in_hse06_ev": [-0.47, -0.03, -0.67, -0.42, -0.36, -0.37], "notes_on_hse06": ["At all 6 sites it lies within the valence band."]}, {"from_charge": "+1", "to_charge": "0", "above_valence_edge_in_hse06_ev": {"mean": 3.36, "standard_deviation": 0.16, "sites": 6}, "below_conduction_edge_in_hse06_ev": {"mean": 2.1, "standard_deviation": 0.28, "sites": 6}, "above_valence_edge_by_site_in_hse06_ev": [3.15, 3.53, 3.18, 3.34, 3.48, 3.46]}, {"from_charge": "0", "to_charge": "+1", "above_valence_edge_in_hse06_ev": {"mean": 0.28, "standard_deviation": 0.24, "sites": 6}, "below_conduction_edge_in_hse06_ev": {"mean": 5.18, "standard_deviation": 0.3, "sites": 6}, "above_valence_edge_by_site_in_hse06_ev": [0.29, 0.43, -0.13, 0.4, 0.54, 0.14], "notes_on_hse06": ["At 1 of the 6 sites it lies within the valence band."]}], "u_by_charge_in_hse06_ev": {"+1": {"mean": -0.3, "standard_deviation": 0.12, "sites": 6}}, "states_in_hse06": [{"charge": "+2", "sites_by_where_its_carriers_lie": {"on or beside the defect": 6}, "sites_where_it_is_the_lowest_of_the_charges_tried_somewhere_in_the_gap": 6, "sites_by_unpaired_electrons": {"0": 6}, "sites_with_a_new_bond_between_anions": {"O–Se": 6}, "bonds_of_the_added_Se": {"Al": {"mean_number": 2.3, "mean_length_angstrom": 2.54}, "O": {"mean_number": 1.0, "mean_length_angstrom": 1.86}}, "formation_energy_in_r2scan_ev": {"mean": 3.72, "standard_deviation": 0.69, "sites": 6}}, {"charge": "+1", "sites_by_where_its_carriers_lie": {"on or beside the defect": 6}, "sites_where_it_is_the_lowest_of_the_charges_tried_somewhere_in_the_gap": 0, "sites_by_unpaired_electrons": {"1": 6}, "sites_by_element_with_most_spin": {"Se": 6}, "spin_on_the_added_Se_where_the_state_has_unpaired_electrons": {"mean": 0.57, "standard_deviation": 0.11, "sites": 6}, "bonds_of_the_added_Se": {"Al": {"mean_number": 3.3, "mean_length_angstrom": 2.48}, "O": {"mean_number": 0.2, "mean_length_angstrom": 2.28}}, "formation_energy_in_r2scan_ev": {"mean": 4.73, "standard_deviation": 0.49, "sites": 6}}, {"charge": "0", "sites_where_it_is_the_lowest_of_the_charges_tried_somewhere_in_the_gap": 6, "sites_by_unpaired_electrons": {"0": 6}, "bonds_of_the_added_Se": {"Al": {"mean_number": 4.2, "mean_length_angstrom": 2.47}}, "formation_energy_in_r2scan_ev": {"mean": 5.64, "standard_deviation": 0.5, "sites": 6}}, {"charge": "−1", "sites_by_where_its_carriers_lie": {"some trapped elsewhere in the film": 6}, "sites_where_it_is_the_lowest_of_the_charges_tried_somewhere_in_the_gap": 2, "sites_by_unpaired_electrons": {"1": 6}, "sites_by_element_with_most_spin": {"Al": 6}, "spin_on_the_added_Se_where_the_state_has_unpaired_electrons": {"mean": 0.02, "standard_deviation": 0.02, "sites": 6}, "bonds_of_the_added_Se": {"Al": {"mean_number": 3.8, "mean_length_angstrom": 2.42}}, "formation_energy_in_r2scan_ev": {"mean": 10.33, "standard_deviation": 0.42, "sites": 6}}], "film": {"cells": 6, "atoms_in_a_cell": {"Al": 44, "O": 66}, "atoms_of_all_its_cells_by_number_of_bonds_in_r2scan": {"Al": {"4": 123, "5": 122, "6": 19}, "O": {"2": 13, "3": 342, "4": 41}}, "density_in_r2scan_rvv10_g_per_cm3": 3.18, "static_dielectric_constant_in_r2scan": 7.95, "electronic_dielectric_constant_in_r2scan": 2.79, "gap_in_hse06_ev": 5.46, "gap_in_r2scan_ev": 4.36, "cells_found_to_trap_one_hole_stably_with_nothing_added_in_hse06": "6 of 6", "level_of_that_hole_above_valence_edge_in_hse06_ev": {"mean": 0.62, "standard_deviation": 0.25, "sites": 6}, "cells_found_to_trap_one_electron_stably_with_nothing_added_in_hse06": "0 of 6"}, "run_times": ["a batch of r²SCAN relaxations in our DFT code, 116 runs (110 atoms): 11 to 646 s each on 16 vCPUs (AMD EPYC, Intel Xeon).", "a batch of r²SCAN single points in our DFT code, 6 runs (110 atoms): 9 to 12 s each on 16 vCPUs (AMD EPYC).", "a batch of HSE06 relaxations in our DFT code, 41 runs (2 to 110 atoms): 22 to 784 s each on 16 vCPUs (AMD EPYC).", "a batch of HSE06 single points in our DFT code, 12 runs (110 atoms): 19 to 693 s each on 16 vCPUs (AMD EPYC)."]}